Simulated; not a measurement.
{"formula": "Ca2SnRuO6", "space_group": "P2_1/c", "property": "electric field gradients and quadrupole couplings", "method": {"name": "r²SCAN", "program": "dft", "known_error": "In our tests on 74 crystals, none a known magnet or with a U, 83 quadrupole couplings lay typically 10% from the measured ones, but small ones can be far off, and in four salts with nearly degenerate d orbitals Fe's Mössbauer splittings were mostly 1.6 to 3 times too large."}, "notes": ["The gradients are for atoms at rest. Vzz is the tensor's principal value of largest size. A coupling is the size of eQVzz/h, for the isotope's tabulated quadrupole moment Q (Stone, IAEA, INDC(NDS)-0833, 2021). A site's number counts its element's sites in the structure's order.", "Spin–orbit coupling is left out, which can move the gradients at and beside Sn. In our tests it moved some heavy elements' by next to nothing, and Bi's in Bi₂Se₃ by over half.", "The gradients are those of the magnetic state, whose order, uneven filling of the orbitals or slight distortion can give a site a gradient or an asymmetry that the structure's symmetry forbids. Where it makes a site's atoms differ, the largest is given. An NQR line leaves out the hyperfine field of that order, which would split it.", "The remaining notes are on the crystal's structure and ground state.", "The magnetic orders were compared without spin–orbit coupling, which is strong on Ru, and can change which is lowest.", "r²SCAN can choose the wrong magnetic order, or give one to a crystal that really has none."], "caution": "The crystal's structure or ground state is in some doubt; see the notes after the results.", "structure": {"cell": {"a": 5.424, "b": 5.639, "c": 9.441, "beta": 124.23}, "sites": [["Ca", "4e", 0.2655, 0.0562, 0.7504], ["Sn", "2a", 0, 0, 0], ["Ru", "2d", 0.5, 0, 0.5], ["O", "4e", 0.1494, 0.0385, 0.2521], ["O", "4e", 0.2583, 0.6965, 0.0499], ["O", "4e", 0.3586, 0.2035, 0.0559]], "relaxed_in": "r²SCAN", "starting_structure": "a calculated one from the Alexandria database"}, "values": {"sites": {"Ca": {"Vzz_1e21_V_per_m2": -2.64, "asymmetry": 0.46, "isotope": "43Ca", "quadrupole_coupling_size_MHz": 2.61, "highest_NQR_line_MHz": 0.546}, "Sn": {"Vzz_1e21_V_per_m2": 6.6, "asymmetry": 0.45}, "Ru": {"Vzz_1e21_V_per_m2": 16.7, "asymmetry": 0.05, "isotope": "101Ru", "quadrupole_coupling_size_MHz": 186, "highest_NQR_line_MHz": 55.8}, "O1": {"Vzz_1e21_V_per_m2": 9.95, "asymmetry": 0.18, "Vzz_axis": "at 15° to its shortest bond (to Ru)", "isotope": "17O", "quadrupole_coupling_size_MHz": 6.16, "highest_NQR_line_MHz": 1.84}, "O2": {"Vzz_1e21_V_per_m2": 8.62, "asymmetry": 0.04, "Vzz_axis": "at 14° to its shortest bond (to Ru)", "isotope": "17O", "quadrupole_coupling_size_MHz": 5.33, "highest_NQR_line_MHz": 1.6}, "O3": {"Vzz_1e21_V_per_m2": 9.69, "asymmetry": 0.19, "Vzz_axis": "at 16° to its shortest bond (to Ru)", "isotope": "17O", "quadrupole_coupling_size_MHz": 6.0, "highest_NQR_line_MHz": 1.79}}}, "ground_state": {"method": "r²SCAN", "program": "dft", "energy_above_hull_meV_per_atom": 39, "magnetic_order": "antiferromagnetic"}, "notes_on_the_results": {"notes": ["By Löwdin's projections, O1's p orbital along the axis of Vzz holds 1.52 electrons, and the two across it 1.76 each on average; O2's p orbital along the axis of Vzz holds 1.53 electrons, and the two across it 1.74 each on average; O3's p orbital along the axis of Vzz holds 1.52 electrons, and the two across it 1.76 each on average. These counts move charge from anions to cations, so they compare only between sites with like neighbours, and to about 0.03 electron. In our tests such counts followed large changes of a gradient, but not always those of about 10%.", "The remaining notes are on the crystal's structure and ground state.", "Without a U, the gap in r²SCAN of a compound with moments on an open d shell can be several times too narrow."]}, "run_times": {"this_property": ["r²SCAN single point with electric field gradients (20 atoms, 160 k-points, spin-polarised): 49 s on 16 vCPUs (AMD EPYC).", "r²SCAN single point (20 atoms, 160 k-points, spin-polarised): 67 s on 16 vCPUs (AMD EPYC).", "Together these used 31 vCPU-minutes."]}}